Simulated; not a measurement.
{"formula": "BeSe", "space_group": "F-43m", "property": "relaxed structure and ground state", "method": {"name": "SCAN", "program": "VASP 6.6.1", "in_general": "The crystal is relaxed with density functional theory in VASP, a plane-wave PAW code, using SCAN, a meta-GGA functional, with spin. DFT starts from a learned potential's guess (PET-MAD or PET-OMat) where that lies near the starting structure, and from the starting structure too where the guess goes far. A few collinear magnetic orders are tried wherever a moment survives, and the relaxation keeps the starting symmetry unless such an order lowers it. All this is at 0 K, for perfectly ordered crystals, without zero-point energy, spin–orbit coupling, a Hubbard U or long-range dispersion forces. VASP gives the energies, forces and stresses, and our own optimiser moves the atoms and the cell, with the stress corrected for the finite cutoff."}, "structure": {"cell": {"a": 5.156}, "sites": [["Be", "4a", 0, 0, 0], ["Se", "4c", 0.25, 0.25, 0.25]], "relaxed_in": "SCAN", "starting_structure": "a calculated one from the Materials Project", "before_relaxation": {"space_group": "F-43m", "cell": {"a": 5.168}, "sites": [["Be", "4a", 0, 0, 0], ["Se", "4c", 0.25, 0.25, 0.25]]}}, "values": {"volume_Å3_per_atom": 17.14, "density_g_per_cm3": 4.26, "formation_energy_eV_per_atom": -0.936, "band_gap_eV": 3.1, "least_direct_gap_eV": 4.97, "magnetic_order": "none"}, "notes_on_the_results": {"notes": ["Relaxed BeSe: space group F-43m, 2 atoms in the primitive cell, 17.14 Å³ per atom, 4.26 g/cm³", "Neighbours: Be has 4 Se at 2.23 Å [BeSe₄ tetrahedron]. Se has 4 Be at 2.23 Å. The shortest Be–Be distance is 3.65 Å.", "Formation energy: −0.936 eV per atom, from hcp Be (space group P6_3/mmc) and trigonal Se (space group P3_121).", "Magnetism: no moments survive from a start with parallel spins.", "Band gap (SCAN): 3.10 eV, indirect, from Γ to X. The least direct gap is 4.97 eV, at Γ."]}, "run_times": {"this_calculation": ["VASP, SCAN single point, 2 runs (2 atoms): 12 s (8×8×8 k-mesh) and 14 s (5×5×5 k-mesh, spin-polarised, light settings) on 4 vCPUs (AMD EPYC).", "The learned potential PET-OMat, finite-difference Hessian to precondition DFT's relaxation (2 atoms): 9 s on 4 vCPUs (AMD EPYC).", "VASP, SCAN relaxation (2 atoms, 5×5×5 k-mesh, 3 steps): 54 s on 4 vCPUs (AMD EPYC).", "VASP, SCAN single point with band energies (2 atoms, 7×7×7 k-mesh, bands at 79 k-points): 38 s on 4 vCPUs (AMD EPYC).", "Together these used 8.5 vCPU-minutes."]}}